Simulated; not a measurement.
{"property": "capture of carriers at a defect's level", "host": "zinc-blende GaAs", "formula": "GaAs", "space_group": "F-43m", "defect": "Ga on a site of As next to N on a site of As", "symbol": "Ga_As–N_As", "level": "(+1/0)", "series": ["Capture at the levels of Ga_As–N_As in zinc-blende GaAs", "Capture at the (+1/0) level of Ga_As in zinc-blende GaAs, alone and with a neighbouring defect", "Capture at the (+1/0) level of N_As in zinc-blende GaAs, alone and with a neighbouring defect"], "method": "Every value is calculated by DFT, and not measured, in our plane-wave PAW DFT code. Each is under its method's name: the screened hybrid HSE06; DD-r²SCAN, which is r²SCAN with a share of 1/ε∞ = 0.086 of unscreened exact exchange; the middle-range hybrid HISS; or plain r²SCAN, whose gap is too narrow. The cell has 216 sites, on r²SCAN's lattice, with one mean-value k-point and smooth cutoffs centred on 480 eV (HSE06 and HISS) and 510 eV (DD-r²SCAN and r²SCAN). The defect's runs and the band edges take large frozen cores for As. Each charge's start came from a search of many sites, shapes and spins in r²SCAN and HSE06, on an earlier build. HSE06 relaxed those starts. To find two states that a downhill path joins, one charge's structure is then given the other charge and relaxed. Each method relaxed both states at those spins, and followed each along the line through the minima, with closed shells kept unpolarised. Lower electronic states were searched for at both minima's structures, and not at the other points. The points take a looser SCF tolerance than the default, which moved a test's energy by under 0.2 meV. Where the carrier leaves its orbital on the defect, the difference of the two curves is extended as a straight line. Levels have Kumagai and Oba's correction (Phys. Rev. B 89, 195205), and count from that method's own band edges. The ions beyond the cell are added, as a second vibration that a point charge displaces, to the relaxation energies, Huang–Rhys factors, light, barriers and cross-sections. Cross-sections follow Alkauskas, Yan and Van de Walle (Phys. Rev. B 90, 075202), on each method's anharmonic curves. All take HSE06's electron–phonon coupling with the bands within 26 meV of the edge, uncorrected for the cell's charge, and a point charge's Sommerfeld factor at HSE06's harmonic mean mass. That analysis is by our own code. There is no spin–orbit coupling, dispersion term, vibrational entropy or narrowing of the gap by vibrations.", "lab_check": {"result": "This kind missed most of the marks that were set before it was compared with measurements. Only its levels passed. The figures are HSE06's, mostly for Si, Ge and GaN, and no gate oxide or silicon nitride was checked.", "levels": "Passed in HSE06 and DD-r²SCAN, and missed in the other two. 55 of 57 were found, and missed by 0.13 eV on average (10% of the gap), and by up to 0.67. DD-r²SCAN's missed by 0.13, HISS's by 0.18 and r²SCAN's by 0.28. Differences within a host missed by 0.14 eV, which is 90% of their mean size, though those over 0.2 eV had the right sign in 93% of pairs. The only three in oxides (Ga₂O₃ and ZnO) were all about 0.4 eV too shallow (34 to 71% of their depth). HSE06's gaps of GaN and AlN are 8% too narrow, and the other hybrids' 5 to 16% too wide. Oxides' gaps may be further off.", "relaxation_energies": "Missed. 20 were too large by 0.17 eV on average (53% of the measured mean), as an offset and not a factor, and the other hybrids' were larger still. In GaN about 0.07 eV of that comes from how the measured ones are defined. Changes within a host were good to 28%, and those over 0.1 eV had the right sign in 96% of pairs. Ten phonon energies were 37% too low, largely as they leave out the ions beyond the cell.", "light": "Missed. All 16 energies were too low, by 0.45 eV on average (17%; DD-r²SCAN's missed by 12% and HISS's by 11%) and by up to 1.3 in ZnO, though changes over 0.2 eV within a host all had the right sign. Ten widths in GaN were within 11% on average, but their order was unreliable.", "cross_sections": "Missed badly. 30 of 44 got a value. The 16 that release under three times their relaxation energy were off by a median factor of 10, and by up to 10⁵. The other 14 were off by a median factor of about 6,000, and by up to 10¹⁰ or more, nearly all too low, as were all 7 at attractive centres.", "barriers": "Missed. The cross-sections' own had a value for only 11, which missed by 0.02 eV on average, or as much as their size. Of the 16 classical barriers on the curves, 8 were under 0.1 eV, and the rest were 0.12 to 2.3 eV. So a high barrier or a small cross-section here doesn't show that the real capture is slow."}, "known_error": "A random sample, of 69 levels of 25 defects, was repeated in HSE06 in a cell about twice as large, at one k-point. In gaps over 2 eV the levels moved by 0.3% of the gap on average, the relaxation energies by 1.5% of their mean and the barriers by 5% of theirs. In narrower gaps those were 1.3%, 7% and 27%, the last mostly in a few cases. Cross-sections typically moved under twofold, but at worst by over 10⁵ (in Ge). By the later, fuller set of those repeats, about one in nine distances between the minima, and one in seven Huang–Rhys factors, moved by 10% or more. Searching 26 crossings in all coordinates changed their barriers by about 20% of their mean, and lowered 5 by over 0.1 eV. In a small cell, VASP's HSE06 repeated 172 sums of the two relaxation energies to 0.3% of their mean in the wider gaps, and to 0.5% in the narrower. In one more it ended in another electronic state, and was 55% higher. A barrier that rests on an extended curve is rough. Searching 61 defects again, with three times the random moves, found a lower state at 7 of their 183 stable charges (4%).", "definitions": "Q is the mass-weighted distance along the straight line from the higher charge's minimum (x = 0) to the lower's (x = 1). A charge's relaxation energy is its energy at the other's structure above its own minimum. Its phonon energy is from the cell's curvature along Q about that minimum, and its Huang–Rhys factor counts the phonons in its relaxation. A barrier on the curves is the least classical energy at which the two states meet, with the carrier at its band's edge. Tunnelling or a crossing off the line can make a real activation energy far lower, and a repulsive centre's field adds to it. Marcus's is (released − λ)²/4λ, for the mean relaxation energy λ, where the two are within twofold. A capture is inverted if it releases more than the final charge's relaxation energy. Light's energies are vertical ones, between the level and that band's edge. They're given where they lie in the gap and both charges keep the carrier on the defect, and don't show that it glows. A width is at half height, for a Gaussian. It takes one vibration along the line for all those in the cell, and so is narrower than they would give wherever soft and stiff ones both take part. A cross-section is for direct capture by many phonons alone, into one final structure, and is the coefficient over √(3kT/m), with the density-of-states mass. It leaves out capture through excited or hydrogen-like states, other vibrations, Auger capture and light, so a real one can be far larger. The carrier is taken to be in its band, though many oxides trap holes by themselves. A host's atom between the sites, with an empty site beside it, has sometimes just swung aside by about 1 Å, with its bonds whole. A small v is a vacancy.", "notes_with_values_in_HSE06_unless_they_name_another_method": ["Some of these results are doubtful; see the notes after them."], "band_gap_eV": {"HSE06": 1.35, "DD-r²SCAN": 1.35, "HISS": 1.72, "r²SCAN": 0.96}, "level_above_valence_band_eV": {"HSE06": 0.21, "DD-r²SCAN": 0.14, "HISS": 0.33, "r²SCAN": 0.01}, "distance_between_the_minima_u½Å": {"HSE06": 3.41, "DD-r²SCAN": 2.82, "HISS": 4.0, "r²SCAN": 1.84}, "longest_move_of_an_atom_Å": {"HSE06": 0.28, "DD-r²SCAN": 0.23, "HISS": 0.34, "r²SCAN": 0.12}, "part_of_each_relaxation_energy_from_ions_beyond_the_cell_eV": 0.01, "states": [{"charge": 1, "net_spin_μB": 1, "structure_in_HSE06": "One Ga lies 0.31 Å from a 4-fold site of As, with 4 Ga at 2.46 to 3.07 Å. One N lies on a 4-fold site of As, with 4 Ga at 2.01 to 2.06 Å. Those two atoms are 3.98 Å apart.", "relaxation_is_a_rough_one_from_an_extended_curve_in": "DD-r²SCAN", "relaxation_energy_eV": {"HSE06": 0.2, "DD-r²SCAN": 0.15, "HISS": 0.32, "r²SCAN": 0.07}, "phonon_energy_meV": {"HSE06": 12, "DD-r²SCAN": 11, "HISS": 13, "r²SCAN": 12}, "Huang_Rhys_factor": {"HSE06": 16.0, "DD-r²SCAN": 13.0, "HISS": 24.0, "r²SCAN": 4.8}}, {"charge": 0, "net_spin_μB": 2, "structure_in_HSE06": "One Ga lies on a 4-fold site of As, with 4 Ga at 2.46 to 2.57 Å. One N lies on a 4-fold site of As, with 4 Ga at 2.04 to 2.06 Å. Those two atoms are 3.98 Å apart.", "relaxation_energy_eV": {"HSE06": 0.46, "DD-r²SCAN": 0.34, "HISS": 0.62, "r²SCAN": 0.14}, "phonon_energy_meV": {"HSE06": 21, "DD-r²SCAN": 21, "HISS": 22, "r²SCAN": 19}, "Huang_Rhys_factor": {"HSE06": 21.0, "DD-r²SCAN": 16.0, "HISS": 28.0, "r²SCAN": 7.3}}], "electron_capture": {"reaction": "Ga_As–N_As(+1) + e⁻ → Ga_As–N_As(0)", "centre": "attractive", "energy_released_eV": {"HSE06": 1.14, "DD-r²SCAN": 1.2, "HISS": 1.39, "r²SCAN": 0.94}, "barrier_rests_on_an_extended_curve_in": "HSE06, DD-r²SCAN and HISS", "barrier_on_the_curves_eV": {"HSE06": 0.17, "DD-r²SCAN": 0.29, "HISS": "0.2 to 0.3, by where the extension begins", "r²SCAN": 0.4}, "Marcus's_barrier_eV": {"HISS": 0.46}, "emitted_light_eV": {"HSE06": 0.68, "DD-r²SCAN": 0.86, "HISS": 0.77, "r²SCAN": 0.8}, "its_width_at_0_K_eV": {"HSE06": 0.23, "DD-r²SCAN": 0.22, "HISS": 0.24, "r²SCAN": 0.14}, "absorbed_light_that_frees_the_carrier_eV": {"HSE06": 1.34, "HISS": 1.71}, "doubts_on_the_cross_section": "An attractive centre often captures much faster through its hydrogen-like states.", "direct_multiphonon_cross_section_at_300_K_cm²": {"HSE06": 1.5e-17, "DD-r²SCAN": 4.2e-19, "r²SCAN": 1.5e-20}, "its_range_among_the_hybrids_in_decades": 1.6, "in_HSE06": {"coupling_eV_per_u½Å": 0.012, "coupling_taken_at": "Ga_As–N_As(+1)", "Sommerfeld_factor_at_300_K": 3.2, "coefficient_at_300_K_cm³_per_s": 7e-10, "cross_section_cm²": {"150 K": 2.8e-19, "450 K": 6.4e-17}, "its_activation_energy_near_300_K_eV": 0.11}}, "hole_capture": {"reaction": "Ga_As–N_As(0) + h⁺ → Ga_As–N_As(+1)", "centre": "neutral", "energy_released_eV": {"HSE06": 0.21, "DD-r²SCAN": 0.14, "HISS": 0.33, "r²SCAN": 0.01}, "barrier_rests_on_an_extended_curve_in": "HSE06 and DD-r²SCAN", "barrier_on_the_curves_eV": {"HSE06": 0.0, "DD-r²SCAN": 0.0, "HISS": 0.0, "r²SCAN": 0.02}, "Marcus's_barrier_eV": {"HISS": 0.01}, "absorbed_light_that_frees_the_carrier_eV": {"HSE06": 0.67, "DD-r²SCAN": 0.49, "HISS": 0.95, "r²SCAN": 0.16}, "doubts_on_the_cross_section": "A value over 7.3e-14 cm² passes what s-wave scattering allows at 300 K, so it only shows that the capture is very fast.", "direct_multiphonon_cross_section_at_300_K_cm²": {"HSE06": 9.8e-14, "DD-r²SCAN": 8.6e-14, "HISS": 1.7e-13, "r²SCAN": 1.1e-14}, "its_range_among_the_hybrids_in_decades": 0.3, "in_HSE06": {"coupling_eV_per_u½Å": 0.026, "coupling_taken_at": "Ga_As–N_As(+1)", "Sommerfeld_factor_at_300_K": 1.0, "coefficient_at_300_K_cm³_per_s": 1.5e-06, "cross_section_cm²": {"150 K": 1.8e-13, "450 K": 6.7e-14}, "its_activation_energy_near_300_K_eV": -0.02}}, "agreement_between_methods": {"the_level_lies": {"in the gap's lower half": "HSE06, DD-r²SCAN, HISS and r²SCAN"}, "the_lower_barrier_on_the_curves_is": {"the hole's": "HSE06, DD-r²SCAN and r²SCAN"}, "the_electron's_capture_is": {"inverted": "HSE06, DD-r²SCAN, HISS and r²SCAN"}, "the_hole's_capture_is": {"inverted": "HSE06 and HISS", "not inverted": "DD-r²SCAN and r²SCAN"}, "range_of_λ_among_the_hybrids_as_percent_of_its_mean": 64}, "atoms_in_HSE06": {"orbital_that_takes_the_carrier": "By Löwdin's projections at x = 0.5 and one k-point, which can make like atoms differ, it has 23% on Ga1 (mostly p) and 20% on Ga8 (mostly p), and 13% on the half of the atoms that is furthest from the defect.", "bonds_and_near_distances_that_change_most_Å_from_+1_to_0": ["Ga1–Ga8 3.067 → 2.567", "As4–Ga8 2.405 → 2.449", "As3–Ga9 2.536 → 2.493", "As5–Ga10 2.500 → 2.463", "As5–Ga8 2.412 → 2.449", "As3–Ga8 2.407 → 2.443"], "columns": "atom | place at x = 0, in Å from the defect's middle | move to x = 1, in Å | moments at x = 0 and 1, in μB | Bader charges likewise", "nearest_atoms": ["Ga1 | 1.34 -1.47 0.11 | 0.14 0.11 -0.12 | 0.23 0.46 | 0.04 -0.03", "N1 | -1.34 1.47 -0.11 | 0.01 -0.02 0.00 | 0.00 0.00 | -1.56 -1.56", "Ga2 | -0.12 0.31 0.99 | 0.01 -0.07 -0.01 | 0.04 0.07 | 0.78 0.76", "Ga3 | -2.50 2.63 1.11 | 0.02 -0.02 -0.01 | 0.00 0.00 | 1.03 1.04", "Ga4 | -0.12 2.63 -1.27 | 0.02 -0.03 -0.02 | 0.00 0.00 | 1.04 1.03", "Ga5 | -2.49 0.22 -1.28 | 0.01 -0.01 0.00 | 0.00 0.00 | 1.03 1.03", "Ga6 | 3.01 -2.85 1.29 | -0.05 0.01 -0.02 | 0.03 0.07 | 0.58 0.57", "Ga7 | 0.09 -2.92 -1.60 | 0.02 0.02 0.05 | 0.18 0.21 | 0.58 0.60", "Ga8 | 3.19 0.18 -1.70 | -0.16 -0.17 0.15 | 0.01 0.22 | 0.69 0.60", "As1 | -1.21 -1.36 2.63 | -0.03 0.01 0.02 | 0.01 0.05 | -0.81 -0.81", "As2 | 1.47 1.37 2.67 | 0.00 -0.01 -0.01 | 0.05 0.05 | -0.80 -0.81", "As3 | 1.44 1.39 -2.83 | 0.04 0.01 -0.01 | 0.00 0.05 | -0.80 -0.81", "As4 | 4.41 1.39 -0.01 | -0.01 0.00 -0.05 | 0.01 0.06 | -0.79 -0.80", "As5 | 4.41 -1.50 -2.91 | 0.00 0.04 -0.01 | 0.00 0.05 | -0.79 -0.80", "Ga9 | 2.95 2.80 -4.30 | -0.01 0.00 0.01 | 0.00 0.02 | 0.80 0.81", "Ga10 | 5.84 -0.03 -4.34 | -0.01 -0.01 0.01 | 0.00 0.02 | 0.80 0.81"]}, "curves_in_HSE06": {"columns": "x | Q in u½Å | the cell's energy in eV above its own minimum, of Ga_As–N_As(+1) | of Ga_As–N_As(0). Brackets mark a point that the curve leaves out, as one charge's electrons are changing their state there or before it, and a dash one that wasn't obtained.", "points": ["-3.22 | -10.99 | 2.595 | –", "-2.41 | -8.22 | 1.409 | –", "-1.64 | -5.60 | 0.623 | (1.806)", "-0.85 | -2.90 | 0.157 | (1.200)", "0.00 | 0.00 | 0.000 | 0.446", "0.25 | 0.85 | 0.012 | 0.270", "0.50 | 1.70 | 0.048 | 0.130", "0.75 | 2.56 | 0.108 | 0.036", "1.00 | 3.41 | (0.186) | 0.000", "1.51 | 5.14 | (0.382) | 0.206", "1.83 | 6.24 | (0.810) | 0.666", "2.12 | 7.24 | (1.591) | 1.480", "2.38 | 8.10 | (2.797) | 2.697"]}, "host_crystal": {"primitive_cell_Å": ["2.8340 -2.8341 0.0000", "-2.8340 0.0000 -2.8340", "2.8340 2.8341 0.0000"], "supercell_matrix": [[3, 6, 3], [3, 0, 3], [3, 0, -3]], "nearest_image_Å": 17, "means_over_directions_in_r²SCAN": {"optical_permittivity": 11.67, "static_permittivity": 13.6, "mean_longitudinal_optical_phonon_meV": 36}, "masses_of_one_band_and_valley_in_HSE06": {"electron": {"density_of_states": 0.061, "harmonic_mean": 0.061}, "hole": {"density_of_states": 0.58, "harmonic_mean": 0.13}}}, "notes_on_the_results": {"notes_with_values_in_HSE06_unless_they_name_another_method": ["In the search for starts Ga_As–N_As(0) had another spin within 0.1 eV, so its spin is undecided.", "In HSE06 and r²SCAN the carrier changes its orbital on the defect between the minima. The curves keep to one orbital, so barriers beyond that change are less sure.", "In HISS the range of the electron's barrier includes an extension from a point at which two orbitals seem to mix, which tends to be too high.", "In this host bonds that should be equal can come out slightly unequal. "]}, "run_times": ["HSE06 relaxation and search for lower electronic states in our DFT code, 3 runs (216 atoms): 53 to 118 s each on one H100.", "HSE06 in our DFT code: both charges' relaxations, the points of both curves, and the searches for lower electronic states (216 atoms): 649 s on one H100.", "HSE06 relaxation of the perfect supercell, and band edges in the primitive cell, in our DFT code (216 atoms): 14 s on one H200.", "HSE06 electron–phonon couplings with the band edges in our DFT code (216 atoms): 638 s on one H100.", "DD-r²SCAN in our DFT code: both charges' relaxations, the points of both curves, and the searches for lower electronic states (216 atoms): 898 s on one H100.", "DD-r²SCAN relaxation of the perfect supercell, and band edges in the primitive cell, in our DFT code (216 atoms): 17 s on one H100.", "HISS in our DFT code: both charges' relaxations, the points of both curves, and the searches for lower electronic states (216 atoms): 905 s on one H100.", "HISS relaxation of the perfect supercell, and band edges in the primitive cell, in our DFT code (216 atoms): 37 s on one H100.", "r²SCAN in our DFT code: both charges' relaxations, the points of both curves, and the searches for lower electronic states (216 atoms): 4,473 s on 32 vCPUs (AMD EPYC 9755).", "r²SCAN relaxation of the perfect supercell, and band edges in the primitive cell, in our DFT code (216 atoms): 69 s on 32 vCPUs (AMD EPYC 9755)."]}